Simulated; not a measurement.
{"formula": "La3NS3", "space_group": "Pnma", "property": "electronic permittivity and Born charges", "method": {"name": "HSE06 perturbation theory, with the ions held, on the structure from r²SCAN", "program": "dft", "known_error": "In our tests of HSE06 on 19 crystals without moments, the electronic permittivity was typically 2% from the measured one, and at worst 35% too low."}, "notes": ["Those differ slightly, which adds to the error of any difference between the runs, and can by itself fail a check.", "The structure's stability wasn't tested in HSE06.", "The remaining notes are on the crystal's structure and ground state.", "The gap in r²SCAN is typically 20 to 30% too narrow, by our tests."], "caution": "Some of these results are doubtful; see the notes after them.", "structure": {"cell": {"a": 12.317, "b": 4.165, "c": 13.268}, "sites": [["La", "4c", 0.0364, 0.25, 0.1522], ["La", "4c", 0.0913, 0.25, 0.626], ["La", "4c", 0.226, 0.25, 0.8693], ["N", "4c", 0.0525, 0.25, 0.7978], ["S", "4c", 0.0751, 0.25, 0.3925], ["S", "4c", 0.2681, 0.25, 0.203], ["S", "4c", 0.3579, 0.25, 0.5003]], "relaxed_in": "r²SCAN", "starting_structure": "a calculated one from the Materials Project"}, "values": {"electronic_permittivity": null, "refractive_index": null, "principal_refractive_indices": null, "birefringence": null, "reflectance_below_the_gap": null, "electronic_polarisability_Å3_per_formula_unit": null, "electronic_permittivity_tensor": null, "born_charges_e": null}, "ground_state": {"method": "r²SCAN", "program": "dft", "energy_above_hull_meV_per_atom": 0, "magnetic_order": "none"}, "notes_on_the_results": {"notes": ["The numbers that follow are only as calculated, and are too unsure to count as results. The response to a field didn't converge with the k-points of our usual mesh, and a run on a finer one gave no result.", "Electronic permittivity ε∞, with the ions held: 5.89 along a, 5.93 along b and 5.78 along c, with a mean of 5.86. Well below the gap and above the vibrations, the mean gives a refractive index of 2.422, and the birefringence is 0.030.", "Born charges in e, as means over directions, with their range over an element's sites: La +3.88 to +4.02, N −3.83, S −2.74 to −2.65."]}, "run_times": {"this_property": ["HSE06 single point (28 atoms, 6 k-points): 26 s on 16 vCPUs (AMD EPYC).", "HSE06 DFPT permittivity and Born charges with their ground state (28 atoms, 6 k-points): 22 min on 32 vCPUs (AMD EPYC).", "r²SCAN DFPT permittivity and Born charges with their ground state (28 atoms, 6 k-points): 2.3 min on 16 vCPUs (AMD EPYC).", "r²SCAN DFPT permittivity and Born charges with their ground state (28 atoms, 24 k-points, further k-points of its own for the field's response): 75 s on 16 vCPUs (AMD EPYC).", "HSE06 DFPT permittivity and Born charges with their ground state, unfinished (28 atoms, 32 k-points): 10 h on 32 vCPUs (AMD EPYC).", "Together these used 333 vCPU-hours."]}}